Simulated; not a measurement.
{"formula": "KV3Si2O9", "space_group": "P6_3/mmc", "property": "altermagnetism and spin splitting", "method": {"name": "r²SCAN+U (U = 1 eV on V)", "program": "dft", "known_error": "Its classing of a given order agreed with a second analysis for all 137 antiferromagnets in our tests, so it is as sure as the calculated order and structure."}, "notes": ["The remaining notes are on the crystal's structure and ground state.", "In our tests on oxides, the gap in r²SCAN with a U missed measured ones by 0.5 eV on average, and was about as often too wide as too narrow.", "r²SCAN+U can choose the wrong magnetic order, or give one to a crystal that really has none."], "caution": "The crystal's structure or ground state is in some doubt; see the notes after the results.", "values": {"is_altermagnet": false, "largest_spin_moment_within_a_sphere_μB": 1.47, "best_other_order_less_best_altermagnet_meV_per_magnetic_atom": -2.9}, "structure": {"cell": {"a": 5.774, "c": 13.163}, "sites": [["K", "2c", "1/3", "2/3", 0.25], ["V", "6g", 0.5, 0, 0], ["Si", "4e", 0, 0, 0.1263], ["O", "2b", 0, 0, 0.25], ["O", "4f", "1/3", "2/3", 0.572], ["O", "12k", 0.1566, 0.3132, 0.0886]], "relaxed_in": "r²SCAN+U (U = 1 eV on V)", "starting_structure": "a guess, made by putting other elements into another crystal's structure, and relaxing or resizing it with learned potentials"}, "ground_state": {"method": "r²SCAN+U", "program": "dft", "energy_above_hull_meV_per_atom": 0, "magnetic_order": "antiferromagnetic"}, "notes_on_the_results": {"notes": ["In the calculated order, spins are opposed in 1/3 of the V–V pairs at 2.89 Å. The real crystal's pattern can be another.", "It isn't an altermagnet, since a translation takes one spin's atoms to the other's, which makes the two spins' bands the same at every k-point. Of the orders that were searched, the best altermagnet lies 2.9 meV per V higher. That compares the best order of each sort on the structure and k-points of the search's rougher runs, and so leaves out what each gains by relaxing.", "The remaining notes are on the crystal's structure and ground state.", "In its magnetic order, a distortion shifts atoms by up to 0.02 Å, which is averaged out in the structure that is given."]}}